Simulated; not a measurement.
{"formula": "KAgLa2Br8", "space_group": "P2/m", "property": "electric field gradients and quadrupole couplings", "method": {"name": "r²SCAN+rVV10", "program": "dft", "known_error": "In our tests on 74 crystals, 83 quadrupole couplings of various elements lay typically 10% from the measured ones, and within 25% four times in five, though small ones can be far off."}, "notes": ["The gradients are for atoms at rest. Vzz is the tensor's principal value of largest size. A coupling is the size of eQVzz/h, for the isotope's tabulated quadrupole moment Q (Stone, IAEA, INDC(NDS)-0833, 2021). A site's number counts its element's sites in the structure's order.", "The remaining notes are on the crystal's structure and ground state.", "r²SCAN+rVV10 puts Cu's and Ag's filled d levels too high, so such a compound's gap is typically 1 to 2 eV too narrow, and can close."], "caution": "Some of these results are doubtful; see the notes after them.", "structure": {"cell": {"a": 6.761, "b": 9.046, "c": 6.958, "beta": 93.05}, "sites": [["K", "1a", 0, 0, 0], ["Ag", "1b", 0, 0.5, 0], ["La", "2l", 0.5, 0.2574, 0.5], ["Br", "2m", 0.2628, 0, 0.6307], ["Br", "2n", 0.2545, 0.5, 0.6504], ["Br", "4o", 0.2517, 0.2767, 0.1506]], "relaxed_in": "r²SCAN+rVV10", "starting_structure": "a calculated one from the Alexandria database"}, "values": {"sites": {"K": {"Vzz_1e21_V_per_m2": -1.08, "asymmetry": 0.57, "isotope": "39K", "quadrupole_coupling_size_MHz": 1.58, "highest_NQR_line_MHz": 0.832}, "Ag": {"Vzz_1e21_V_per_m2": 6.28, "asymmetry": 0.1}, "La": {"Vzz_1e21_V_per_m2": 8.37, "asymmetry": 0.91, "isotope": "139La", "quadrupole_coupling_size_MHz": 41.7, "highest_NQR_line_MHz": 8.15}, "Br1": {"Vzz_1e21_V_per_m2": -7.88, "asymmetry": 0.56, "Vzz_axis": "at 86° to its shortest bond (to La)", "isotope": "79Br", "quadrupole_coupling_size_MHz": 58.8, "highest_NQR_line_MHz": 30.9}, "Br2": {"Vzz_1e21_V_per_m2": -13.0, "asymmetry": 0.3, "Vzz_axis": "at 86° to its shortest bond (to La)", "isotope": "79Br", "quadrupole_coupling_size_MHz": 97.2, "highest_NQR_line_MHz": 49.3}, "Br3": {"Vzz_1e21_V_per_m2": 11.1, "asymmetry": 0.48, "Vzz_axis": "at 15° to its shortest bond (to Ag)", "isotope": "79Br", "quadrupole_coupling_size_MHz": 83.0, "highest_NQR_line_MHz": 43.0}}}, "ground_state": {"method": "r²SCAN+rVV10", "program": "dft", "energy_above_hull_meV_per_atom": 109, "magnetic_order": "none"}, "notes_on_the_results": {"notes": ["By Löwdin's projections, Br1's p orbital along the axis of Vzz holds 1.88 electrons, and the two across it 1.79 each on average; Br2's p orbital along the axis of Vzz holds 1.88 electrons, and the two across it 1.76 each on average; Br3's p orbital along the axis of Vzz holds 1.77 electrons, and the two across it 1.87 each on average. These counts move charge from anions to cations, so they compare only between sites with like neighbours, and to about 0.03 electron. In our tests an imbalance of under 0.2 electron followed the gradient poorly.", "Where the asymmetry is near 1, Vzz's sign and axis say little."]}, "run_times": {"this_property": ["r²SCAN+rVV10 single point with electric field gradients (12 atoms, 96 k-points): 12 s on 16 vCPUs (Intel Xeon).", "r²SCAN+rVV10 single point (12 atoms, 96 k-points): 13 s on 16 vCPUs (Intel Xeon).", "Together these used 6.7 vCPU-minutes."]}}